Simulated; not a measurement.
{"formula": "Co3(BO3)2", "space_group": "P2_12_12", "property": "orbital make-up of the electronic states", "method": {"name": "r²SCAN+U (U = 2.3 eV on Co), with Löwdin's projections of the states", "program": "our DFT code", "known_error": "In our tests on eleven compounds of Cr to Ni, VASP's U, which acts on other orbitals than our DFT code's, gave the d states 1 to 9 points more of the valence edge, in one made the lowest empty state another band's, and moved the d states' centre up by up to 0.4 eV and the anion's p down by up to 0.6 in the five where those were compared, while another choice of orbitals often changes a share by 10 to 60% of itself."}, "notes": ["Our DFT code projects the states on free atoms' orbitals, made orthogonal by Löwdin's method, and our own script averages over energy, so counts and shares are approximate.", "A shell's centre is the mean energy of the middle 80% of its filled states, over all its element's atoms, and its marks are the means around their 10% and 90% points. Its count includes its share of the bonds, so a formally empty shell has one too.", "What a shell has below the lowest energy that is counted, as in the 2s bands of N, O and F, is left out, so its count can be short.", "Energies are from the valence-band top, and states are counted down to −12 eV. A shell may have gaps between its marks, so its centre is a mean and needn't be a level. Weight in a distant band can pull a mark far out, and the centre too.", "The U lowers the filled states of the shell that it acts on and raises the empty ones, so these figures depend on its size.", "The shares of the highest filled and the lowest empty state are means over any states that are degenerate with them. Those within 0.3 eV can differ, since a flatter band nearby can outweigh that state.", "The rest of the states lies in shells that aren't named, such as most elements' outer s, or in no orbital, as between the atoms. Most metals' empty p shells aren't projected on, so their neighbours' counts and shares take in part of that weight.", "The remaining notes are on the crystal's structure and ground state.", "The crystal's structure is within 0.1 Å of space group Pnnm.", "In our tests on oxides, the gap in r²SCAN with a U missed measured ones by 0.5 eV on average, and was about as often too wide as too narrow.", "r²SCAN+U can choose the wrong magnetic order, or give one to a crystal that really has none.", "With a U, an order of the d orbitals can distort a crystal far more than it really does."], "caution": "The crystal's structure or ground state is in some doubt; see the notes after the results.", "structure": {"cell": {"a": 4.536, "b": 5.479, "c": 8.44}, "sites": [["Co", "2a", 0, 0, 0.061], ["Co", "2a", 0, 0, 0.4321], ["Co", "2b", 0, 0.5, 0.2519], ["B", "4c", 0.0412, 0.7458, 0.7493], ["O", "4c", 0.1936, 0.793, 0.6101], ["O", "4c", 0.1993, 0.7921, 0.8871], ["O", "4c", 0.2485, 0.8177, 0.2485]], "relaxed_in": "r²SCAN+U (U = 2.3 eV on Co)", "starting_structure": "a measured one from the Crystallography Open Database"}, "values": {"filled_shells": {"Co 3d": {"electrons_per_atom": 7.2, "centre_eV": -2.51, "lower_mark_eV": -5.3, "upper_mark_eV": -0.4}, "B 2p": {"electrons_per_atom": 1.0, "centre_eV": -5.71, "lower_mark_eV": -7.1, "upper_mark_eV": -2.7}, "O 2p": {"electrons_per_atom": 5.1, "centre_eV": -3.96, "lower_mark_eV": -6.9, "upper_mark_eV": -1.0}}, "shares_within_0.3_eV_of_the_valence_band_top_percent": {"Co 3d": 57, "O 2p": 41, "the rest": 1}, "shares_within_0.3_eV_of_the_conduction_band_bottom_percent": {"Co 3d": 96, "O 2p": 3, "the rest": 2}, "shares_of_the_highest_filled_state_percent": {"Co 3d": 55, "O 2p": 43, "B 2p": 1, "the rest": 1}, "shares_of_the_lowest_empty_state_percent": {"Co 3d": 96, "O 2p": 2, "the rest": 2}}, "ground_state": {"method": "r²SCAN+U", "program": "our DFT code", "energy_above_hull_meV_per_atom": 10, "magnetic_order": "antiferromagnetic"}, "notes_on_the_results": {"notes": ["The remaining notes are on the crystal's structure and ground state.", "The crystal's relaxation began in space group Pnnm with 22 atoms in the primitive cell, and didn't keep that symmetry.", "The electrons with a U may settle in several states, and this is the lowest that a search found in this cell."]}, "run_times": {"this_property": ["Our DFT code, r²SCAN+U single point with density of states (44 atoms, 60 k-points, 490-point k-mesh for the density of states, spin-polarised): 3.6 min on 16 vCPUs (AMD EPYC)."]}}